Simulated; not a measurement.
{"series": "A molecule breaks one of a surface atom's bonds (the etchant: HF; the proton's relay: none; the surface: Si(111), with one F on each top Si atom; the site: 1; the atom's end groups at first: F; the kind of bond: one to the solid; the earlier steps' gas: F₂)", "what_changes": "the number of earlier steps on that atom", "about": "These values are gathered from the members' own records, and the series may have further members that aren't given here. A pair of members is compared in the methods that have both. The methods disagree on it if two put it in opposite orders, each by more than any stated margin, and it's otherwise too close to tell if one is within that margin. Signs are counted likewise. A percentage is null where the mean size is within the margin. Agreement between methods doesn't show that they're right.", "quantities": [{"quantity": "the barrier from the lowest earlier minimum on the surface to the saddle, in eV", "methods_and_checks": ["Plane-wave PAW DFT on slabs in the DFT code, with no zero-point terms. A learned potential proposed the structures, r²SCAN+rVV10 converged them, and any other method is a single point on those. Where 17 saddles from the same search were set against experiments, mostly for small molecules on silicon and metals, r²SCAN+rVV10's energy from the gas was off by 0.38 eV on average (70% of their mean size), and too low in 16. Against seven measured activation energies of eliminations from silanes, halodisilanes and germanes in the gas, r²SCAN+rVV10 with zero-point terms was off by 0.18 eV on average (8%), and missed our mark on the changes between like reactions (0.28 eV off, or about 100% of their mean size). On those molecules ωB97M-V (7%) and CCSD(T) (5%) met our marks. The highest step of one atom's removal didn't predict the measured activation energies of eight whole etches of Si and SiO₂, and missed our mark. Three of those, all by halogens or their atoms, had a stage for which no path to a stable product was found, and the other five were off by 0.8 eV on average (about 80%). RPBE has no dispersion term, so can put a state that dispersion binds, as it does a large adsorbed molecule, far too high. The methods' agreement is therefore also counted without it. A value “on a cluster” is a hybrid's on the slab, corrected to the named method on a cluster that is cut from it, and so isn't independent of that hybrid's."], "members": [{"member": "0, (*Si)₃SiF, bond to *Si (a back bond)", "note": "Its own record lists a doubt.", "r²SCAN+rVV10": 1.57, "CCSD(T) on a cluster": 1.91, "HSE06-D3(BJ)": 1.75, "rev-vdW-DF2": 1.56, "RPBE": 1.76, "ωB97M-V": 1.76}, {"member": "1, (*Si)₂SiF₂, bond to *Si (a back bond)", "note": "Its own record lists a doubt. In the surface before the step F74 lies 1.7 Å under Si46, where it may not get directly from the gas.", "r²SCAN+rVV10": 1.21, "CCSD(T) on a cluster": 1.57, "HSE06-D3(BJ)": 1.38, "rev-vdW-DF2": 1.25, "RPBE": 1.44, "ωB97M-V on a cluster": 1.44}, {"member": "2, (*Si)SiF₃, bond to *Si (a back bond)", "note": "Its own record lists a doubt. In the surface before the step F74 lies 2.4 Å under Si46, where it may not get directly from the gas. Earlier steps left its group in a pit, and the value includes the relief of any strain there. DFT also followed a path whose top lies 0.78 eV lower. It was passed over for a side reaction or for its product, so there may be an easier way.", "r²SCAN+rVV10": 1.57, "CCSD(T) on a cluster": 1.88, "HSE06-D3(BJ)": 1.67, "rev-vdW-DF2": 1.51, "RPBE": 1.46, "ωB97M-V": 1.79}], "agreement": {"margin": 0.03, "all methods but CCSD(T) on a cluster and RPBE and ωB97M-V on a cluster": {"on_each_member's_sign": {"agree": 3, "disagree": 0}, "on_each_pair's_order": {"agree": 2, "disagree": 0, "too_close_to_tell": 1}}, "all methods": {"on_each_member's_sign": {"agree": 3, "disagree": 0}, "on_each_pair's_order": {"agree": 1, "disagree": 0, "too_close_to_tell": 2}}, "HSE06-D3(BJ) against r²SCAN+rVV10": {"on_each_member's_sign": {"agree": 3, "disagree": 0}, "on_each_pair's_order": {"agree": 2, "disagree": 0, "too_close_to_tell": 1}, "mean_difference": 0.15, "mean_absolute_difference_as_percent_of_the_mean_size": 10.3, "mean_absolute_difference_in_changes_between_members_as_percent_of_their_mean_size": 22.2}, "rev-vdW-DF2 against r²SCAN+rVV10": {"on_each_member's_sign": {"agree": 3, "disagree": 0}, "on_each_pair's_order": {"agree": 2, "disagree": 0, "too_close_to_tell": 1}, "mean_difference": -0.01, "mean_absolute_difference_as_percent_of_the_mean_size": 2.5, "mean_absolute_difference_in_changes_between_members_as_percent_of_their_mean_size": 27.8}, "ωB97M-V against r²SCAN+rVV10": {"on_each_member's_sign": {"agree": 2, "disagree": 0}, "on_each_pair's_order": {"agree": 0, "disagree": 0, "too_close_to_tell": 1}, "mean_difference": 0.205, "mean_absolute_difference_as_percent_of_the_mean_size": 13.1, "mean_absolute_difference_in_changes_between_members_as_percent_of_their_mean_size": null}, "CCSD(T) on a cluster against r²SCAN+rVV10": {"on_each_member's_sign": {"agree": 3, "disagree": 0}, "on_each_pair's_order": {"agree": 2, "disagree": 0, "too_close_to_tell": 1}, "mean_difference": 0.337, "mean_absolute_difference_as_percent_of_the_mean_size": 23.2, "mean_absolute_difference_in_changes_between_members_as_percent_of_their_mean_size": 13.9}, "RPBE against r²SCAN+rVV10": {"on_each_member's_sign": {"agree": 3, "disagree": 0}, "on_each_pair's_order": {"agree": 1, "disagree": 0, "too_close_to_tell": 2}, "mean_difference": 0.103, "mean_absolute_difference_as_percent_of_the_mean_size": 12.2, "mean_absolute_difference_in_changes_between_members_as_percent_of_their_mean_size": 94.4}}}, {"quantity": "the largest rise on the whole way from the reactants to the products, any desorption included, in eV", "methods_and_checks": ["Plane-wave PAW DFT on slabs in the DFT code, with no zero-point terms. A learned potential proposed the structures, r²SCAN+rVV10 converged them, and any other method is a single point on those. Where 17 saddles from the same search were set against experiments, mostly for small molecules on silicon and metals, r²SCAN+rVV10's energy from the gas was off by 0.38 eV on average (70% of their mean size), and too low in 16. Against seven measured activation energies of eliminations from silanes, halodisilanes and germanes in the gas, r²SCAN+rVV10 with zero-point terms was off by 0.18 eV on average (8%), and missed our mark on the changes between like reactions (0.28 eV off, or about 100% of their mean size). On those molecules ωB97M-V (7%) and CCSD(T) (5%) met our marks. The highest step of one atom's removal didn't predict the measured activation energies of eight whole etches of Si and SiO₂, and missed our mark. Three of those, all by halogens or their atoms, had a stage for which no path to a stable product was found, and the other five were off by 0.8 eV on average (about 80%). RPBE has no dispersion term, so can put a state that dispersion binds, as it does a large adsorbed molecule, far too high. The methods' agreement is therefore also counted without it. A value “on a cluster” is a hybrid's on the slab, corrected to the named method on a cluster that is cut from it, and so isn't independent of that hybrid's."], "members": [{"member": "0, (*Si)₃SiF, bond to *Si (a back bond)", "note": "Its own record lists a doubt.", "r²SCAN+rVV10": 1.57, "CCSD(T) on a cluster": 1.91, "HSE06-D3(BJ)": 1.75, "rev-vdW-DF2": 1.56, "RPBE": 1.93, "ωB97M-V": 1.76}, {"member": "1, (*Si)₂SiF₂, bond to *Si (a back bond)", "note": "Its own record lists a doubt. In the surface before the step F74 lies 1.7 Å under Si46, where it may not get directly from the gas.", "r²SCAN+rVV10": 1.21, "CCSD(T) on a cluster": 1.57, "HSE06-D3(BJ)": 1.38, "rev-vdW-DF2": 1.25, "RPBE": 1.54, "ωB97M-V on a cluster": 1.44}, {"member": "2, (*Si)SiF₃, bond to *Si (a back bond)", "note": "Its own record lists a doubt. In the surface before the step F74 lies 2.4 Å under Si46, where it may not get directly from the gas. Earlier steps left its group in a pit, and the value includes the relief of any strain there.", "r²SCAN+rVV10": 1.57, "CCSD(T) on a cluster": 1.88, "HSE06-D3(BJ)": 1.67, "rev-vdW-DF2": 1.51, "RPBE": 1.72, "ωB97M-V": 1.79}], "agreement": {"margin": 0.03, "all methods but CCSD(T) on a cluster and RPBE and ωB97M-V on a cluster": {"on_each_member's_sign": {"agree": 3, "disagree": 0}, "on_each_pair's_order": {"agree": 2, "disagree": 0, "too_close_to_tell": 1}}, "all methods": {"on_each_member's_sign": {"agree": 3, "disagree": 0}, "on_each_pair's_order": {"agree": 2, "disagree": 0, "too_close_to_tell": 1}}, "HSE06-D3(BJ) against r²SCAN+rVV10": {"on_each_member's_sign": {"agree": 3, "disagree": 0}, "on_each_pair's_order": {"agree": 2, "disagree": 0, "too_close_to_tell": 1}, "mean_difference": 0.15, "mean_absolute_difference_as_percent_of_the_mean_size": 10.3, "mean_absolute_difference_in_changes_between_members_as_percent_of_their_mean_size": 22.2}, "rev-vdW-DF2 against r²SCAN+rVV10": {"on_each_member's_sign": {"agree": 3, "disagree": 0}, "on_each_pair's_order": {"agree": 2, "disagree": 0, "too_close_to_tell": 1}, "mean_difference": -0.01, "mean_absolute_difference_as_percent_of_the_mean_size": 2.5, "mean_absolute_difference_in_changes_between_members_as_percent_of_their_mean_size": 27.8}, "ωB97M-V against r²SCAN+rVV10": {"on_each_member's_sign": {"agree": 2, "disagree": 0}, "on_each_pair's_order": {"agree": 0, "disagree": 0, "too_close_to_tell": 1}, "mean_difference": 0.205, "mean_absolute_difference_as_percent_of_the_mean_size": 13.1, "mean_absolute_difference_in_changes_between_members_as_percent_of_their_mean_size": null}, "CCSD(T) on a cluster against r²SCAN+rVV10": {"on_each_member's_sign": {"agree": 3, "disagree": 0}, "on_each_pair's_order": {"agree": 2, "disagree": 0, "too_close_to_tell": 1}, "mean_difference": 0.337, "mean_absolute_difference_as_percent_of_the_mean_size": 23.2, "mean_absolute_difference_in_changes_between_members_as_percent_of_their_mean_size": 13.9}, "RPBE against r²SCAN+rVV10": {"on_each_member's_sign": {"agree": 3, "disagree": 0}, "on_each_pair's_order": {"agree": 2, "disagree": 0, "too_close_to_tell": 1}, "mean_difference": 0.28, "mean_absolute_difference_as_percent_of_the_mean_size": 19.3, "mean_absolute_difference_in_changes_between_members_as_percent_of_their_mean_size": 58.3}}}, {"quantity": "the saddle's energy from the gas, in eV", "methods_and_checks": ["Plane-wave PAW DFT on slabs in the DFT code, with no zero-point terms. A learned potential proposed the structures, r²SCAN+rVV10 converged them, and any other method is a single point on those. Where 17 saddles from the same search were set against experiments, mostly for small molecules on silicon and metals, r²SCAN+rVV10's energy from the gas was off by 0.38 eV on average (70% of their mean size), and too low in 16. Against seven measured activation energies of eliminations from silanes, halodisilanes and germanes in the gas, r²SCAN+rVV10 with zero-point terms was off by 0.18 eV on average (8%), and missed our mark on the changes between like reactions (0.28 eV off, or about 100% of their mean size). On those molecules ωB97M-V (7%) and CCSD(T) (5%) met our marks. The highest step of one atom's removal didn't predict the measured activation energies of eight whole etches of Si and SiO₂, and missed our mark. Three of those, all by halogens or their atoms, had a stage for which no path to a stable product was found, and the other five were off by 0.8 eV on average (about 80%). RPBE has no dispersion term, so can put a state that dispersion binds, as it does a large adsorbed molecule, far too high. The methods' agreement is therefore also counted without it. A value “on a cluster” is a hybrid's on the slab, corrected to the named method on a cluster that is cut from it, and so isn't independent of that hybrid's."], "members": [{"member": "0, (*Si)₃SiF, bond to *Si (a back bond)", "note": "Its own record lists a doubt.", "r²SCAN+rVV10": 1.4, "CCSD(T) on a cluster": 1.8, "HSE06-D3(BJ)": 1.67, "rev-vdW-DF2": 1.47, "RPBE": 1.93, "ωB97M-V": 1.63}, {"member": "1, (*Si)₂SiF₂, bond to *Si (a back bond)", "note": "Its own record lists a doubt. In the surface before the step F74 lies 1.7 Å under Si46, where it may not get directly from the gas.", "r²SCAN+rVV10": 0.98, "CCSD(T) on a cluster": 1.43, "HSE06-D3(BJ)": 1.25, "rev-vdW-DF2": 1.1, "RPBE": 1.54, "ωB97M-V on a cluster": 1.28}, {"member": "2, (*Si)SiF₃, bond to *Si (a back bond)", "note": "Its own record lists a doubt. In the surface before the step F74 lies 2.4 Å under Si46, where it may not get directly from the gas. Earlier steps left its group in a pit, and the value includes the relief of any strain there.", "r²SCAN+rVV10": 1.26, "CCSD(T) on a cluster": 1.65, "HSE06-D3(BJ)": 1.52, "rev-vdW-DF2": 1.34, "RPBE": 1.72, "ωB97M-V": 1.52}], "agreement": {"margin": 0.03, "all methods but CCSD(T) on a cluster and RPBE and ωB97M-V on a cluster": {"on_each_member's_sign": {"agree": 3, "disagree": 0}, "on_each_pair's_order": {"agree": 3, "disagree": 0}}, "all methods": {"on_each_member's_sign": {"agree": 3, "disagree": 0}, "on_each_pair's_order": {"agree": 3, "disagree": 0}}, "HSE06-D3(BJ) against r²SCAN+rVV10": {"on_each_member's_sign": {"agree": 3, "disagree": 0}, "on_each_pair's_order": {"agree": 3, "disagree": 0}, "mean_difference": 0.267, "mean_absolute_difference_as_percent_of_the_mean_size": 22.0, "mean_absolute_difference_in_changes_between_members_as_percent_of_their_mean_size": 2.4}, "rev-vdW-DF2 against r²SCAN+rVV10": {"on_each_member's_sign": {"agree": 3, "disagree": 0}, "on_each_pair's_order": {"agree": 3, "disagree": 0}, "mean_difference": 0.09, "mean_absolute_difference_as_percent_of_the_mean_size": 7.4, "mean_absolute_difference_in_changes_between_members_as_percent_of_their_mean_size": 11.9}, "ωB97M-V against r²SCAN+rVV10": {"on_each_member's_sign": {"agree": 2, "disagree": 0}, "on_each_pair's_order": {"agree": 1, "disagree": 0}, "mean_difference": 0.245, "mean_absolute_difference_as_percent_of_the_mean_size": 18.4, "mean_absolute_difference_in_changes_between_members_as_percent_of_their_mean_size": 21.4}, "CCSD(T) on a cluster against r²SCAN+rVV10": {"on_each_member's_sign": {"agree": 3, "disagree": 0}, "on_each_pair's_order": {"agree": 3, "disagree": 0}, "mean_difference": 0.413, "mean_absolute_difference_as_percent_of_the_mean_size": 34.1, "mean_absolute_difference_in_changes_between_members_as_percent_of_their_mean_size": 14.3}, "RPBE against r²SCAN+rVV10": {"on_each_member's_sign": {"agree": 3, "disagree": 0}, "on_each_pair's_order": {"agree": 3, "disagree": 0}, "mean_difference": 0.517, "mean_absolute_difference_as_percent_of_the_mean_size": 42.6, "mean_absolute_difference_in_changes_between_members_as_percent_of_their_mean_size": 23.8}}}, {"quantity": "the adsorption energy, in eV", "methods_and_checks": ["Plane-wave PAW DFT on slabs in the DFT code, with no zero-point terms. A learned potential proposed the structures, r²SCAN+rVV10 converged them, and any other method is a single point on those. Where 17 saddles from the same search were set against experiments, mostly for small molecules on silicon and metals, r²SCAN+rVV10's energy from the gas was off by 0.38 eV on average (70% of their mean size), and too low in 16. Against seven measured activation energies of eliminations from silanes, halodisilanes and germanes in the gas, r²SCAN+rVV10 with zero-point terms was off by 0.18 eV on average (8%), and missed our mark on the changes between like reactions (0.28 eV off, or about 100% of their mean size). On those molecules ωB97M-V (7%) and CCSD(T) (5%) met our marks. The highest step of one atom's removal didn't predict the measured activation energies of eight whole etches of Si and SiO₂, and missed our mark. Three of those, all by halogens or their atoms, had a stage for which no path to a stable product was found, and the other five were off by 0.8 eV on average (about 80%). RPBE has no dispersion term, so can put a state that dispersion binds, as it does a large adsorbed molecule, far too high. The methods' agreement is therefore also counted without it. A value “on a cluster” is a hybrid's on the slab, corrected to the named method on a cluster that is cut from it, and so isn't independent of that hybrid's."], "members": [{"member": "0, (*Si)₃SiF, bond to *Si (a back bond)", "note": "Its own record lists a doubt.", "r²SCAN+rVV10": -0.17, "CCSD(T) on a cluster": -0.1, "HSE06-D3(BJ)": -0.08, "rev-vdW-DF2": -0.09, "RPBE": 0.16, "ωB97M-V": -0.13}, {"member": "1, (*Si)₂SiF₂, bond to *Si (a back bond)", "note": "Its own record lists a doubt. In the surface before the step F74 lies 1.7 Å under Si46, where it may not get directly from the gas.", "r²SCAN+rVV10": -0.23, "CCSD(T) on a cluster": -0.13, "HSE06-D3(BJ)": -0.13, "rev-vdW-DF2": -0.15, "RPBE": 0.1, "ωB97M-V on a cluster": -0.16}, {"member": "2, (*Si)SiF₃, bond to *Si (a back bond)", "note": "Its own record lists a doubt. In the surface before the step F74 lies 2.4 Å under Si46, where it may not get directly from the gas. Earlier steps left its group in a pit, and the value includes the relief of any strain there.", "r²SCAN+rVV10": -0.3, "CCSD(T) on a cluster": -0.23, "HSE06-D3(BJ)": -0.15, "rev-vdW-DF2": -0.17, "RPBE": 0.26, "ωB97M-V": -0.27}], "agreement": {"margin": 0.03, "all methods but CCSD(T) on a cluster and RPBE and ωB97M-V on a cluster": {"on_each_member's_sign": {"agree": 3, "disagree": 0}, "on_each_pair's_order": {"agree": 2, "disagree": 0, "too_close_to_tell": 1}}, "all methods": {"on_each_member's_sign": {"agree": 0, "disagree": 3}, "on_each_pair's_order": {"agree": 0, "disagree": 2, "too_close_to_tell": 1}}, "HSE06-D3(BJ) against r²SCAN+rVV10": {"on_each_member's_sign": {"agree": 3, "disagree": 0}, "on_each_pair's_order": {"agree": 2, "disagree": 0, "too_close_to_tell": 1}, "mean_difference": 0.113, "mean_absolute_difference_as_percent_of_the_mean_size": 48.6, "mean_absolute_difference_in_changes_between_members_as_percent_of_their_mean_size": 46.2}, "rev-vdW-DF2 against r²SCAN+rVV10": {"on_each_member's_sign": {"agree": 3, "disagree": 0}, "on_each_pair's_order": {"agree": 2, "disagree": 0, "too_close_to_tell": 1}, "mean_difference": 0.0967, "mean_absolute_difference_as_percent_of_the_mean_size": 41.4, "mean_absolute_difference_in_changes_between_members_as_percent_of_their_mean_size": 38.5}, "ωB97M-V against r²SCAN+rVV10": {"on_each_member's_sign": {"agree": 2, "disagree": 0}, "on_each_pair's_order": {"agree": 1, "disagree": 0}, "mean_difference": 0.035, "mean_absolute_difference_as_percent_of_the_mean_size": 14.9, "mean_absolute_difference_in_changes_between_members_as_percent_of_their_mean_size": 7.7}, "CCSD(T) on a cluster against r²SCAN+rVV10": {"on_each_member's_sign": {"agree": 3, "disagree": 0}, "on_each_pair's_order": {"agree": 2, "disagree": 0, "too_close_to_tell": 1}, "mean_difference": 0.08, "mean_absolute_difference_as_percent_of_the_mean_size": 34.3, "mean_absolute_difference_in_changes_between_members_as_percent_of_their_mean_size": 23.1}, "RPBE against r²SCAN+rVV10": {"on_each_member's_sign": {"agree": 0, "disagree": 3}, "on_each_pair's_order": {"agree": 1, "disagree": 2}, "mean_difference": 0.407, "mean_absolute_difference_as_percent_of_the_mean_size": 174.3, "mean_absolute_difference_in_changes_between_members_as_percent_of_their_mean_size": 176.9}}}, {"quantity": "the reaction energy, in eV", "methods_and_checks": ["Plane-wave PAW DFT on slabs in the DFT code, with no zero-point terms. A learned potential proposed the structures, r²SCAN+rVV10 converged them, and any other method is a single point on those. Where 17 saddles from the same search were set against experiments, mostly for small molecules on silicon and metals, r²SCAN+rVV10's energy from the gas was off by 0.38 eV on average (70% of their mean size), and too low in 16. Against seven measured activation energies of eliminations from silanes, halodisilanes and germanes in the gas, r²SCAN+rVV10 with zero-point terms was off by 0.18 eV on average (8%), and missed our mark on the changes between like reactions (0.28 eV off, or about 100% of their mean size). On those molecules ωB97M-V (7%) and CCSD(T) (5%) met our marks. The highest step of one atom's removal didn't predict the measured activation energies of eight whole etches of Si and SiO₂, and missed our mark. Three of those, all by halogens or their atoms, had a stage for which no path to a stable product was found, and the other five were off by 0.8 eV on average (about 80%). RPBE has no dispersion term, so can put a state that dispersion binds, as it does a large adsorbed molecule, far too high. The methods' agreement is therefore also counted without it. A value “on a cluster” is a hybrid's on the slab, corrected to the named method on a cluster that is cut from it, and so isn't independent of that hybrid's."], "members": [{"member": "0, (*Si)₃SiF, bond to *Si (a back bond)", "note": "Its own record lists a doubt.", "r²SCAN+rVV10": -0.58, "CCSD(T) on a cluster": -0.46, "HSE06-D3(BJ)": -0.31, "rev-vdW-DF2": -0.4, "RPBE": 0.1, "ωB97M-V": -0.57}, {"member": "1, (*Si)₂SiF₂, bond to *Si (a back bond)", "note": "Its own record lists a doubt. In the surface before the step F74 lies 1.7 Å under Si46, where it may not get directly from the gas. It's to the lowest product found, which is at another bond or site than the path. The path's own is -1.23 eV in r²SCAN+rVV10.", "r²SCAN+rVV10": -1.29, "CCSD(T) on a cluster": -1.22, "HSE06-D3(BJ)": -1.02, "rev-vdW-DF2": -1.08, "RPBE": -0.74, "ωB97M-V on a cluster": -1.23}, {"member": "2, (*Si)SiF₃, bond to *Si (a back bond)", "note": "Its own record lists a doubt. In the surface before the step F74 lies 2.4 Å under Si46, where it may not get directly from the gas. Earlier steps left its group in a pit, and the value includes the relief of any strain there.", "r²SCAN+rVV10": -1.91, "CCSD(T) on a cluster": -2.0, "HSE06-D3(BJ)": -1.85, "rev-vdW-DF2": -1.86, "RPBE": -2.41, "ωB97M-V": -1.94}], "agreement": {"margin": 0.03, "all methods but CCSD(T) on a cluster and RPBE and ωB97M-V on a cluster": {"on_each_member's_sign": {"agree": 3, "disagree": 0}, "on_each_pair's_order": {"agree": 3, "disagree": 0}}, "all methods": {"on_each_member's_sign": {"agree": 2, "disagree": 1}, "on_each_pair's_order": {"agree": 3, "disagree": 0}}, "HSE06-D3(BJ) against r²SCAN+rVV10": {"on_each_member's_sign": {"agree": 3, "disagree": 0}, "on_each_pair's_order": {"agree": 3, "disagree": 0}, "mean_difference": 0.2, "mean_absolute_difference_as_percent_of_the_mean_size": 15.9, "mean_absolute_difference_in_changes_between_members_as_percent_of_their_mean_size": 15.8}, "rev-vdW-DF2 against r²SCAN+rVV10": {"on_each_member's_sign": {"agree": 3, "disagree": 0}, "on_each_pair's_order": {"agree": 3, "disagree": 0}, "mean_difference": 0.147, "mean_absolute_difference_as_percent_of_the_mean_size": 11.6, "mean_absolute_difference_in_changes_between_members_as_percent_of_their_mean_size": 12.0}, "ωB97M-V against r²SCAN+rVV10": {"on_each_member's_sign": {"agree": 2, "disagree": 0}, "on_each_pair's_order": {"agree": 1, "disagree": 0}, "mean_difference": -0.01, "mean_absolute_difference_as_percent_of_the_mean_size": 1.6, "mean_absolute_difference_in_changes_between_members_as_percent_of_their_mean_size": 3.0}, "CCSD(T) on a cluster against r²SCAN+rVV10": {"on_each_member's_sign": {"agree": 3, "disagree": 0}, "on_each_pair's_order": {"agree": 3, "disagree": 0}, "mean_difference": 0.0333, "mean_absolute_difference_as_percent_of_the_mean_size": 7.4, "mean_absolute_difference_in_changes_between_members_as_percent_of_their_mean_size": 15.8}, "RPBE against r²SCAN+rVV10": {"on_each_member's_sign": {"agree": 2, "disagree": 1}, "on_each_pair's_order": {"agree": 3, "disagree": 0}, "mean_difference": 0.243, "mean_absolute_difference_as_percent_of_the_mean_size": 45.8, "mean_absolute_difference_in_changes_between_members_as_percent_of_their_mean_size": 88.7}}}]}